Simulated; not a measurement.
{"formula": "SnF2", "space_group": "C2/c", "property": "phonon spectrum", "method": {"name": "harmonic phonons by finite displacements in r²SCAN", "program": "The DFT code for the forces and phonopy 4.13 for the interpolation, with our own scripts for the force constants and sums", "known_error": "In our tests of r²SCAN on insulators without moments, the highest optical frequency at Γ, without any longitudinal shift, was typically 1.3% from the measured one (91 crystals) and the entropy at 298 K 1.2% (62), with nine in ten within about 6 and 4%, but one soft polar mode was 30% too low."}, "notes": ["The force constants are from frozen waves at 6 distinct wavevectors, on a superlattice that is at least 9 Å across.", "The LO–TO splitting is from Born charges and ε∞ found by perturbation theory with r²SCAN.", "The optical frequencies at Γ are without the shift of the longitudinal modes.", "On a superlattice under 10 Å across the displacements may be off by 5% or more, since it has few of the long waves on which they rest.", "The sums over the modes are given whether or not the crystal survives to each temperature, and leave out anharmonicity and thermal expansion.", "An instability between the calculated wavevectors could be missed, as could a weak one to a uniform strain.", "The Debye temperature is that of a Debye spectrum with the same mean frequency, and can lie far from the usual one, which rests on the sound waves.", "The dispersion's lines are in the reciprocal axes of the conventional cell, and run from Γ up to the wave that doubles the primitive cell. A point with * is interpolated, which is least sure for the lowest branches, and can make a real mode imaginary. At ζ = 0 the longitudinal modes have their shift for that direction. On a superlattice under 10 Å across, a low mode with * can be off by half or more, as one was in our test of HfVGe.", "Wavevectors q are in the reciprocal axes of the conventional cell.", "The values leave out spin–orbit coupling.", "The remaining notes are on the crystal's structure and ground state.", "The gap of a halide in r²SCAN is typically 25 to 35% too narrow, by our tests."], "values": {"has_imaginary_modes": false, "highest_frequency_cm-1": 509, "optical_frequencies_at_gamma_cm-1": [37, 38, 41, 47, 50, 51, 60, 63, 67, 68, 69, 70, 84, 89, 89, 91, 91, 94, 98, 101, 103, 107, 109, 109, 112, 116, 132, 137, 141, 144, 150, 158, 162, 164, 164, 172, 179, 186, 188, 191, 195, 208, 208, 209, 213, 214, 215, 215, 240, 243, 252, 265, 267, 299, 314, 322, 324, 345, 353, 365, 373, 374, 407, 412, 418, 419, 434, 450, 475], "highest_longitudinal_frequency_at_gamma_cm-1": 509, "frequencies_at_zone_boundary_cm-1": {"q = (0, 0, 1/2)": [22, 22, 27, 27, 33, 33, 50, 50, 63, 63, 66, 66, 70, 70, 76, 76, 79, 79, 85, 85, 99, 99, 101, 101, 108, 108, 116, 116, 126, 126, 138, 138, 155, 155, 159, 159, 164, 164, 178, 178, 191, 191, 201, 201, 207, 207, 212, 212, 218, 218, 240, 240, 254, 254, 266, 266, 305, 305, 324, 324, 359, 359, 374, 374, 409, 409, 417, 417, 429, 429, 477, 477], "q = (1, 0, 0)": [29, 32, 32, 34, 43, 48, 50, 52, 55, 59, 61, 62, 64, 70, 71, 80, 84, 86, 94, 99, 100, 105, 108, 110, 111, 114, 117, 118, 122, 130, 133, 136, 140, 144, 151, 158, 158, 165, 167, 172, 186, 188, 189, 195, 195, 205, 211, 212, 222, 228, 237, 237, 242, 253, 261, 266, 312, 314, 324, 341, 351, 364, 370, 374, 382, 394, 408, 428, 433, 439, 472, 476], "q = (1/2, 1/2, 1/2)": [32, 38, 38, 40, 42, 49, 52, 54, 57, 59, 62, 65, 65, 68, 77, 79, 80, 88, 90, 93, 99, 103, 104, 105, 106, 115, 116, 117, 129, 133, 133, 142, 148, 151, 153, 159, 159, 168, 176, 178, 186, 187, 188, 196, 198, 204, 205, 216, 217, 221, 225, 238, 240, 246, 263, 275, 305, 309, 313, 324, 354, 355, 357, 360, 382, 396, 396, 424, 429, 437, 466, 492], "q = (1/2, 1/2, 0)": [33, 39, 40, 41, 44, 49, 50, 54, 56, 56, 63, 64, 69, 70, 71, 76, 85, 87, 90, 92, 95, 98, 101, 106, 112, 113, 119, 120, 130, 132, 136, 139, 144, 148, 155, 158, 162, 172, 174, 182, 183, 186, 190, 195, 198, 204, 205, 213, 216, 222, 226, 235, 242, 250, 263, 275, 307, 310, 311, 324, 346, 347, 366, 368, 384, 386, 414, 416, 428, 432, 470, 491], "q = (1, 0, 1/2)": [35, 35, 38, 38, 43, 43, 53, 53, 57, 57, 62, 62, 65, 65, 68, 68, 85, 85, 97, 97, 101, 101, 110, 110, 114, 114, 117, 117, 126, 126, 136, 136, 142, 142, 156, 156, 164, 164, 170, 170, 185, 185, 190, 190, 204, 204, 212, 212, 218, 218, 238, 238, 248, 248, 265, 265, 313, 313, 333, 333, 357, 357, 373, 373, 391, 391, 415, 415, 437, 437, 474, 474]}, "dispersion_cm-1": {"(ζ, 0, 0)": {"ζ = 0": [0, 0, 0, 37, 41, 41, 47, 50, 51, 61, 67, 68, 69, 70, 81, 84, 89, 90, 91, 91, 94, 98, 101, 103, 107, 109, 109, 116, 125, 136, 137, 141, 144, 149, 158, 162, 164, 168, 172, 186, 188, 190, 195, 208, 208, 209, 213, 214, 214, 215, 240, 243, 244, 252, 265, 267, 299, 322, 323, 345, 353, 365, 373, 374, 374, 407, 418, 418, 419, 434, 475, 487], "ζ = 1/2*": [19, 22, 27, 32, 38, 45, 48, 53, 56, 59, 65, 66, 68, 73, 74, 76, 83, 86, 90, 90, 96, 102, 104, 105, 110, 113, 116, 122, 123, 128, 136, 137, 145, 151, 154, 160, 162, 167, 175, 178, 185, 187, 194, 198, 204, 204, 212, 214, 219, 226, 237, 237, 244, 250, 263, 264, 311, 315, 322, 344, 351, 364, 371, 375, 380, 400, 411, 418, 431, 445, 468, 482], "ζ = 1": [29, 32, 32, 34, 43, 48, 50, 52, 55, 59, 61, 62, 64, 70, 71, 80, 84, 86, 94, 99, 100, 105, 108, 110, 111, 114, 117, 118, 122, 130, 133, 136, 140, 144, 151, 158, 158, 165, 167, 172, 186, 188, 189, 195, 195, 205, 211, 212, 222, 228, 237, 237, 242, 253, 261, 266, 312, 314, 324, 341, 351, 364, 370, 374, 382, 394, 408, 428, 433, 439, 472, 476]}, "(0, ζ, 0)": {"ζ = 0": [0, 0, 0, 37, 38, 41, 48, 50, 51, 60, 63, 67, 68, 69, 70, 84, 89, 89, 91, 92, 95, 98, 101, 103, 108, 109, 110, 112, 116, 132, 137, 141, 149, 158, 158, 164, 164, 172, 178, 179, 188, 189, 191, 195, 208, 209, 213, 214, 215, 215, 223, 240, 243, 265, 267, 272, 299, 314, 322, 323, 345, 353, 365, 373, 378, 413, 418, 419, 430, 450, 475, 509], "ζ = 1/2*": [32, 33, 38, 41, 42, 48, 50, 52, 56, 59, 62, 63, 71, 72, 78, 79, 81, 85, 91, 96, 98, 98, 100, 101, 109, 109, 116, 119, 130, 136, 139, 142, 143, 150, 157, 159, 159, 170, 176, 179, 179, 186, 190, 194, 197, 202, 211, 215, 217, 221, 227, 228, 240, 254, 269, 271, 300, 302, 323, 326, 346, 347, 364, 368, 381, 396, 399, 420, 430, 442, 459, 494], "ζ = 1": [29, 32, 32, 34, 43, 48, 50, 52, 55, 59, 61, 62, 64, 70, 71, 80, 84, 86, 94, 99, 100, 105, 108, 110, 111, 114, 117, 118, 122, 130, 133, 136, 140, 144, 151, 158, 158, 165, 167, 172, 186, 188, 189, 195, 195, 205, 211, 212, 222, 228, 237, 237, 242, 253, 261, 266, 312, 314, 324, 341, 351, 364, 370, 374, 382, 394, 408, 428, 433, 439, 472, 476]}, "(0, 0, ζ)": {"ζ = 0": [0, 0, 0, 37, 40, 41, 47, 50, 51, 60, 65, 67, 68, 69, 70, 84, 89, 90, 91, 91, 94, 98, 101, 103, 107, 109, 109, 112, 116, 137, 137, 141, 144, 158, 162, 164, 164, 166, 172, 186, 188, 190, 195, 208, 208, 209, 209, 214, 214, 215, 240, 243, 252, 254, 265, 267, 299, 314, 322, 323, 353, 365, 373, 374, 407, 412, 418, 419, 422, 434, 475, 478], "ζ = 1/4*": [12, 13, 18, 32, 36, 43, 45, 51, 55, 61, 65, 65, 70, 70, 74, 80, 83, 84, 86, 91, 96, 99, 101, 104, 106, 110, 112, 117, 117, 133, 137, 141, 148, 158, 160, 162, 163, 169, 171, 183, 190, 192, 195, 207, 207, 208, 210, 213, 215, 217, 240, 241, 253, 254, 265, 267, 300, 311, 324, 324, 355, 363, 373, 374, 407, 411, 417, 418, 425, 433, 475, 478], "ζ = 1/2": [22, 22, 27, 27, 33, 33, 50, 50, 63, 63, 66, 66, 70, 70, 76, 76, 79, 79, 85, 85, 99, 99, 101, 101, 108, 108, 116, 116, 126, 126, 138, 138, 155, 155, 159, 159, 164, 164, 178, 178, 191, 191, 201, 201, 207, 207, 212, 212, 218, 218, 240, 240, 254, 254, 266, 266, 305, 305, 324, 324, 359, 359, 374, 374, 409, 409, 417, 417, 429, 429, 477, 477]}}, "density_of_states": {"bin_width_cm-1": 40, "percent_of_modes": [6, 16, 16, 11, 12, 10, 6, 3, 5, 6, 5, 2, 1]}, "mean_frequency_cm-1": 188, "mean_frequency_by_element_cm-1": {"Sn": 119, "F": 223}, "debye_temperature_of_the_mean_frequency_K": 361, "widest_gap_cm-1": 22, "branch_groups": [{"branches": 56, "range_cm-1": [0, 276], "kinetic_energy_percent": {"F": 60, "Sn": 40}}, {"branches": 16, "range_cm-1": [298, 509], "kinetic_energy_percent": {"F": 90}}], "zero_point_energy_meV_per_atom": 35.0, "vibrational_free_energy_meV_per_atom": {"50 K": 34, "100 K": 29, "200 K": 8, "298 K": -23, "600 K": -161, "1000 K": -402}, "vibrational_entropy_J_per_K_mol_atoms": {"50 K": 5.5, "100 K": 13.5, "200 K": 26.0, "298 K": 34.8, "600 K": 51.4, "1000 K": 63.9}, "isochoric_heat_capacity_J_per_K_mol_atoms": {"50 K": 8.2, "100 K": 14.9, "200 K": 20.8, "298 K": 22.8, "600 K": 24.4, "1000 K": 24.7}, "isochoric_specific_heat_at_298_K_J_per_g_K": 0.436, "mean_on_site_force_constant_N_per_m": {"Sn": 157, "F": 72}, "rms_displacement_along_one_axis_at_298_K_Å": {"Sn": 0.15, "F": 0.193}, "rms_displacement_along_one_axis_at_0_K_Å": {"Sn": 0.045, "F": 0.079}, "rms_displacement_by_axis_at_298_K_Å": {"Sn": {"a": 0.145, "b": 0.144, "c": 0.161}, "F": {"a": 0.177, "b": 0.206, "c": 0.194}}}, "measured": ["Measured: Debye temperature 198.4 K (monoclinic, single crystal, 293 K, from elastic constants, from Hill average velocities).", "Measured: heat capacity 72.4 J/(mol K) (298.15 K).", "Measured: standard entropy 96.2 J/(mol K) (298.15 K).", "Measured: standard entropy 32.1 J/(K·mol of atoms) (298.15 K)."], "structure": {"cell": {"a": 13.313, "b": 4.889, "c": 13.771, "beta": 109.55}, "sites": [["Sn", "8f", 0.1178, 0.0292, 0.1859], ["Sn", "8f", 0.1273, 0.489, 0.9415], ["F", "8f", 0.0278, 0.3172, 0.5814], ["F", "8f", 0.1144, 0.2147, 0.8196], ["F", "8f", 0.1784, 0.1588, 0.0424], ["F", "8f", 0.2376, 0.2447, 0.6932]], "relaxed_in": "r²SCAN", "starting_structure": "a measured one from the Crystallography Open Database"}, "ground_state": {"method": "r²SCAN", "program": "dft", "energy_above_hull_meV_per_atom": 0, "magnetic_order": "none"}, "notes_on_the_results": {"notes": ["The zone's boundary is listed only where a wave doubles the cell. The softest mode there has 76% of its kinetic energy on Sn and 24% on F."]}, "run_times": {"this_property": ["r²SCAN single point (24 atoms, 40 k-points): 32 s on 4 vCPUs (AMD EPYC).", "r²SCAN single point, 164 runs: from 11 s (24 atoms, 40 k-points) to 46 s (48 atoms, 20 k-points) on 16 vCPUs, summing to 69 min.", "r²SCAN DFPT permittivity and Born charges with their ground state (24 atoms, 25 k-points, further k-points of its own for the field's response): 33 s on 16 vCPUs (AMD EPYC).", "phonopy, phonon spectrum and thermal properties from given force constants (24 atoms): 8 s on 4 vCPUs (AMD EPYC).", "phonopy, phonon density of states from given force constants (24 atoms): 5 s on 4 vCPUs (AMD EPYC).", "phonopy, phonon dispersion from given force constants (24 atoms): 2 s on 4 vCPUs (AMD EPYC).", "Together these used 19 vCPU-hours."]}}